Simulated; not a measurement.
{"formula": "Cs2MoC2O4S5", "space_group": "Pna2_1", "property": "spin–orbit splittings at the band edges", "method": {"name": "r²SCAN with spin–orbit coupling", "program": "dft", "known_error": "In our tests on 11 semiconductors with no atom heavier than tellurium, r²SCAN's split-off energies were typically 5% under the measured ones (in Carrier and Wei, arXiv:cond-mat/0403409), while its gaps are usually too narrow, and its spin splittings have had only one test against measurement (Sakano et al., arXiv:1205.3005)."}, "notes": ["The bands, and so the gap, were made self-consistent with spin–orbit coupling, with no atom moved.", "Coordinates of k are in the reciprocal axes of the conventional cell.", "The remaining notes are on the crystal's structure and ground state.", "The gap in r²SCAN is typically 20 to 30% too narrow, by our tests."], "structure": {"cell": {"a": 11.925, "b": 11.595, "c": 9.294}, "sites": [["Cs", "4a", 0.0339, 0.208, 0], ["Cs", "4a", 0.1752, 0.4807, 0.3583], ["Mo", "4a", 0.1648, 0.1004, 0.4741], ["C", "4a", 0.1213, 0.5912, 0.745], ["C", "4a", 0.2119, 0.6789, 0.6956], ["O", "4a", 0.038, 0.5758, 0.6698], ["O", "4a", 0.156, 0.9941, 0.5979], ["O", "4a", 0.2096, 0.7091, 0.5683], ["O", "4a", 0.2187, 0.2133, 0.2906], ["S", "4a", 0.0167, 0.9025, 0.8675], ["S", "4a", 0.1002, 0.2637, 0.6062], ["S", "4a", 0.0961, 0.9888, 0.2693], ["S", "4a", 0.1459, 0.5203, 0.9045], ["S", "4a", 0.2287, 0.7396, 0.1146]], "relaxed_in": "r²SCAN", "starting_structure": "a calculated one from the Open Quantum Materials Database"}, "values": {"r²SCAN_gap_without_the_coupling_eV": 1.58, "r²SCAN_gap_with_the_coupling_eV": 1.57, "valence_top_at": "near k = (0.5, 0.5, 0.17)", "conduction_bottom_at": "near k = (0, 0.17, 0)", "valence_spin_splitting_meV": 0, "conduction_spin_splitting_meV": 5, "conduction_spin_splitting_coefficient_α_eV_Å": "under 0.05"}, "ground_state": {"method": "r²SCAN", "program": "dft", "energy_above_hull_meV_per_atom": 110, "magnetic_order": "none"}, "notes_on_the_results": {"notes": ["Without the coupling, neither edge is a threefold level that lies clear of the other bands, so no split-off energy is given.", "Spins at the valence edge: the band's two branches lie within 1 meV of each other. The edge lies 0.113 Å⁻¹ from the zone-boundary point k = (0.5, 0.5, 0), where time reversal makes them meet, and 14 meV higher than the band there. That is more than the splitting, so the edge has been moved by something else, and no linear coefficient describes it.", "Spins at the conduction edge: the band's two branches lie 5.0 meV apart. The edge lies 0.090 Å⁻¹ from Γ, where time reversal makes them meet, and 1.6 meV lower than the band there. Near Γ they have no splitting that is linear in k, or one with a coefficient under 0.05 eV Å. The fit gives about 0.031, which is too small to be resolved here."]}, "run_times": {"this_property": ["r²SCAN+SOC single point with band energies (56 atoms, 8 k-points, with a search for the band edges over many further k-points): 11 min on 16 vCPUs (AMD EPYC)."]}}